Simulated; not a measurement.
{"formula": "Sc6PTe5", "space_group": "C2/m", "property": "band gap", "method": {"name": "HSE06, without phonons or spin–orbit coupling", "program": "dft", "known_error": "In our tests HSE06 left no gap in two magnets that are measured to have one of about 1 eV or more."}, "notes": ["The calculation keeps the crystal's symmetry, so it could miss a gap that needs orbitals or charges to order, or atoms to pair."], "caution": "The crystal's structure or ground state is in some doubt; see the notes after the results.", "structure": {"cell": {"a": 7.133, "b": 12.353, "c": 7.096, "beta": 109.42}, "sites": [["Sc", "4i", 0.2115, 0, 0.7725], ["Sc", "8j", 0.2173, 0.1443, 0.2212], ["P", "2a", 0, 0, 0], ["Te", "2d", 0, 0.5, 0.5], ["Te", "4g", 0, 0.3347, 0], ["Te", "4h", 0, 0.1753, 0.5]], "relaxed_in": "r²SCAN", "starting_structure": "a guess, made by putting other elements into another crystal's structure, and relaxing or resizing it with learned potentials"}, "values": {"band_gap_eV": 0.0, "sizes_of_the_largest_moments_within_atomic_spheres_μB": {"Sc": 0.12}}, "ground_state": {"method": "r²SCAN", "program": "dft", "energy_above_hull_meV_per_atom": 13, "band_gap_eV": 0.0, "band_gap_with_spin_orbit_eV": 0.0, "magnetic_order": "ferromagnetic", "kind_of_order_is_decided_in_this_method": false}, "notes_on_the_results": {"notes": ["It isn't counted as a half-metal in HSE06: the majority spin has a gap of 0.19 eV, but the Fermi level lies at or beyond its lower edge.", "The remaining notes are on the crystal's structure and ground state.", "The magnetic order is undecided, since no order with opposed spins was tried. DFT often gives a metal weak moments that the real one lacks, so this one's may not be real."]}, "run_times": {"this_property": ["HSE06 single point with band energies (12 atoms, 4×4×4 k-mesh, bands at 9 k-points, spin-polarised): 1.9 min on 16 vCPUs (AMD EPYC)."]}}